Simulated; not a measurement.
{"formula": "Rb5YO4", "space_group": "Pmmn", "property": "Bader charges", "method": {"name": "r²SCAN+rVV10, with Bader's analysis of the density", "program": "our DFT code", "known_error": "In our tests on over 100 crystals, our DFT code's and VASP's mean charges of an element differed by 0.01 e in the median, and by about 0.3 e at most, in perchlorates, where our DFT code's match a calculation with all the electrons."}, "notes": ["A Bader charge is not an oxidation state: in a salt it's usually smaller, and in an alloy it also counts how the atoms share the space.", "Our own script averages the atoms' charges, and gives any maximum of the density on a bond between two like atoms of a non-metal or metalloid to those atoms.", "The remaining notes are on the crystal's structure and ground state.", "The gap in r²SCAN+rVV10 is typically 20 to 30% too narrow, by our tests."], "values": {"mean_charges_e": {"Rb": 0.79, "Y": 2.02, "O": -1.49}, "mean_basin_volumes_Å3": {"Rb": 27.4, "Y": 16.2, "O": 21.8}}, "structure": {"origin_choice": 2, "cell": {"a": 8.426, "b": 8.926, "c": 6.54}, "sites": [["Rb", "2a", 0.25, 0.25, 0.1642], ["Rb", "8g", 0.0152, 0.5609, 0.26], ["Y", "2b", 0.25, 0.75, 0.7847], ["O", "4e", 0.25, 0.5448, 0.9618], ["O", "4f", 0.5317, 0.25, 0.3876]], "relaxed_in": "r²SCAN+rVV10", "starting_structure": "a calculated one from the Alexandria database"}, "ground_state": {"method": "r²SCAN+rVV10", "program": "our DFT code", "energy_above_hull_meV_per_atom": 28, "magnetic_order": "none"}, "notes_on_the_results": {"notes": ["The basins leave out 2% of the cell, where the density is under 0.001 electrons per bohr³."]}, "run_times": {"this_property": ["Our DFT code, r²SCAN+rVV10 single point with Bader charges (20 atoms, 72 k-points): 13 s on 16 vCPUs (Intel Xeon)."]}}